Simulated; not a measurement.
{"formula": "AgAuF5", "space_group": "P-1", "property": "infrared spectrum", "method": {"name": "r²SCAN, from the harmonic vibrations at Γ and the Born charges, with those charges from Berry phases, and with the electronic permittivity in HSE06", "program": "dft", "known_error": "In our tests of r²SCAN on 200 measured infrared and Raman lines of 41 crystals, half of the frequencies were within 1.6% and nine in ten within 7%, soft ones worst, but no intensity was compared with a measurement; none of those tests was on a magnet."}, "notes": ["In our tests HSE06's electronic permittivity was 5% below the measured one in MnO, and 7 to 25% below PBEsol+U's in four oxides.", "By symmetry, the optical modes are 6Ag, seen in Raman spectra alone; and 12Au, seen in infrared spectra alone.", "Only a few kinds of bond are examined in naming a mode's motion, so it may also stretch others.", "The lines are at their harmonic, transverse frequencies. Stability away from Γ wasn't calculated. Intensities are areas, averaged over directions and for a mole of the formula as it's written. A relative one has the largest as 100, and is null where symmetry forbids the line. Only the main shares of the kinetic energy are given.", "The values leave out spin–orbit coupling.", "The remaining notes are on the crystal's structure and ground state.", "The ground state leaves out spin–orbit coupling, which may narrow its gap.", "r²SCAN can choose the wrong magnetic order, or give one to a crystal that really has none."], "caution": "Some of these results are doubtful; see the notes after them.", "structure": {"cell": {"a": 4.031, "b": 4.741, "c": 5.992, "alpha": 92.99, "beta": 100.6, "gamma": 106.64}, "sites": [["Ag", "1a", 0, 0, 0], ["Au", "1g", 0, 0.5, 0.5], ["F", "1d", 0.5, 0, 0], ["F", "2i", 0.1264, 0.4066, 0.8082], ["F", "2i", 0.214, 0.2234, 0.3798]], "relaxed_in": "r²SCAN", "starting_structure": "a calculated one, made by putting other elements into a structure from the Materials Project or the Crystallography Open Database and relaxing it with the learned potential PET-OMat"}, "values": {"infrared_active_lines": 12, "strongest_line_cm-1": 562, "its_intensity_km_per_mol": 571, "total_intensity_km_per_mol": 1819, "highest_polar_longitudinal_frequency_cm-1": 650, "lines": [{"frequency_cm-1": 63, "symmetry": "Au", "relative_intensity": 0, "raman_active": false, "kinetic_energy": "Ag 58%, Au 25%, F 17%"}, {"frequency_cm-1": 91, "symmetry": "Ag", "relative_intensity": null, "raman_active": true, "kinetic_energy": "F 100%"}, {"frequency_cm-1": 101, "symmetry": "Au", "relative_intensity": 4, "raman_active": false, "kinetic_energy": "Ag 58%, Au 28%"}, {"frequency_cm-1": 121, "symmetry": "Au", "relative_intensity": 2, "raman_active": false, "kinetic_energy": "F 49%, Ag 29%, Au 22%"}, {"frequency_cm-1": 130, "symmetry": "Ag", "relative_intensity": null, "raman_active": true, "kinetic_energy": "F 100%"}, {"frequency_cm-1": 176, "symmetry": "Au", "relative_intensity": 9, "raman_active": false, "kinetic_energy": "F 74%, Ag 25%"}, {"frequency_cm-1": 186, "symmetry": "Ag", "relative_intensity": null, "raman_active": true, "kinetic_energy": "F 100%"}, {"frequency_cm-1": 191, "symmetry": "Au", "relative_intensity": 5, "raman_active": false, "kinetic_energy": "F 80%, Ag 17%"}, {"frequency_cm-1": 209, "symmetry": "Au", "relative_intensity": 1, "raman_active": false, "kinetic_energy": "F 85%"}, {"frequency_cm-1": 221, "symmetry": "Au", "relative_intensity": 6, "raman_active": false, "kinetic_energy": "F 81%, Au 18%"}, {"frequency_cm-1": 224, "symmetry": "Ag", "relative_intensity": null, "raman_active": true, "kinetic_energy": "F 100%"}, {"frequency_cm-1": 282, "symmetry": "Au", "relative_intensity": 3, "raman_active": false, "kinetic_energy": "F 90%", "motion": "stretches Ag–F"}, {"frequency_cm-1": 291, "symmetry": "Au", "relative_intensity": 5, "raman_active": false, "kinetic_energy": "F 87%", "motion": "stretches Ag–F"}, {"frequency_cm-1": 524, "symmetry": "Ag", "relative_intensity": null, "raman_active": true, "kinetic_energy": "F 100%", "motion": "stretches Au–F"}, {"frequency_cm-1": 557, "symmetry": "Ag", "relative_intensity": null, "raman_active": true, "kinetic_energy": "F 100%", "motion": "stretches Au–F"}, {"frequency_cm-1": 562, "symmetry": "Au", "relative_intensity": 100, "raman_active": false, "kinetic_energy": "F 83%, Au 15%", "motion": "stretches Au–F"}, {"frequency_cm-1": 573, "symmetry": "Au", "relative_intensity": 97, "raman_active": false, "kinetic_energy": "F 85%", "motion": "stretches Ag–F"}, {"frequency_cm-1": 579, "symmetry": "Au", "relative_intensity": 85, "raman_active": false, "kinetic_energy": "F 84%", "motion": "stretches Au–F"}]}, "ground_state": {"method": "r²SCAN", "program": "dft", "energy_above_hull_meV_per_atom": 0, "magnetic_order": "antiferromagnetic"}, "notes_on_the_results": {"notes": ["The second strongest line, at 573 cm⁻¹, is 97% as strong as the strongest, so a small error could make them change places.", "The Born charges, as means over directions and each element's atoms, are 2.87 for Ag, 2.24 for Au and −1.02 for F. A line's dipole needn't follow from the mean Born charges, since their principal values run from 2.08 to 4.13 for Ag, from 0.83 to 2.99 for Au and from −3.57 to −0.32 for F.", "The remaining notes are on the crystal's structure and ground state.", "Without a U, the gap in r²SCAN of a compound with moments on an open d shell can be several times too narrow."]}, "run_times": {"this_property": ["r²SCAN finite-difference Γ-point phonons with their ground state (14 atoms, 192 k-points, spin-polarised): 6.8 min on 16 vCPUs (AMD EPYC).", "r²SCAN single point with Berry-phase polarisation, 22 runs (14 atoms, 280 k-points, spin-polarised): 14 to 58 s each on 16 vCPUs (AMD EPYC), summing to 16 min.", "HSE06 single point (14 atoms, 48 k-points, spin-polarised): 41 s on 16 vCPUs (AMD EPYC).", "HSE06 DFPT permittivity and Born charges with their ground state (14 atoms, 48 k-points, further k-points of its own for the field's response, spin-polarised): 11 min on 32 vCPUs (AMD EPYC).", "Together these used 12 vCPU-hours."]}}